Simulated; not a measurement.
{"formula": "C16H15FO4", "space_group": "P-1", "property": "band gap", "method": {"name": "HSE06, without phonons or spin–orbit coupling, but for the values that name the coupling", "program": "dft", "known_error": ""}, "notes": ["Coordinates of k are in the reciprocal axes of the conventional cell."], "values": {"band_gap_eV": 3.31, "gap_type": "direct", "valence_top_at": "zone-boundary point k = (0.5, −0.5, 0.5)", "conduction_bottom_at": "zone-boundary point k = (0.5, −0.5, 0.5)", "least_direct_gap_eV": 3.31, "band_gap_with_spin_orbit_eV": 3.31}, "structure": {"cell": {"a": 5.535, "b": 10.033, "c": 11.699, "alpha": 101.52, "beta": 89.64, "gamma": 90.93}, "sites": [["C", "2i", 0.0061, 0.2643, 0.048], ["C", "2i", 0.0229, 0.7996, 0.3139], ["C", "2i", 0.0118, 0.1795, 0.1302], ["C", "2i", 0.0422, 0.6461, 0.2717], ["C", "2i", 0.0345, 0.4301, 0.6331], ["C", "2i", 0.1737, 0.9241, 0.8734], ["C", "2i", 0.1833, 0.3632, 0.0477], ["C", "2i", 0.2059, 0.1931, 0.2087], ["C", "2i", 0.2119, 0.9286, 0.6601], ["C", "2i", 0.2296, 0.1611, 0.6419], ["C", "2i", 0.2494, 0.9842, 0.7851], ["C", "2i", 0.2901, 0.3915, 0.5906], ["C", "2i", 0.3134, 0.2378, 0.5499], ["C", "2i", 0.3697, 0.373, 0.1273], ["C", "2i", 0.3865, 0.2897, 0.2081], ["C", "2i", 0.4075, 0.1062, 0.8131], ["H", "2i", 0.075, 0.8532, 0.2446], ["H", "2i", 0.0907, 0.5963, 0.4404], ["H", "2i", 0.0247, 0.5401, 0.6653], ["H", "2i", 0.0728, 0.3865, 0.8048], ["H", "2i", 0.1411, 0.7473, 0.0142], ["H", "2i", 0.1445, 0.8341, 0.3875], ["H", "2i", 0.1828, 0.4306, 0.9863], ["H", "2i", 0.2282, 0.6237, 0.2437], ["H", "2i", 0.219, 0.1242, 0.2688], ["H", "2i", 0.1969, 0.2033, 0.4744], ["H", "2i", 0.2577, 0.9618, 0.9578], ["H", "2i", 0.339, 0.4403, 0.518], ["H", "2i", 0.4196, 0.4279, 0.6606], ["H", "2i", 0.4988, 0.2095, 0.525], ["H", "2i", 0.5392, 0.2993, 0.2669], ["O", "2i", 0.1865, 0.8088, 0.6173], ["O", "2i", 0.2365, 0.0185, 0.5889], ["O", "2i", 0.4054, 0.1886, 0.735], ["O", "2i", 0.4616, 0.8658, 0.1026], ["F", "2i", 0.4551, 0.533, 0.8747]], "relaxed_in": "r²SCAN+rVV10", "starting_structure": "a measured one from the Crystallography Open Database"}, "ground_state": {"method": "r²SCAN+rVV10", "program": "dft", "energy_above_hull_meV_per_atom": 205, "band_gap_eV": 2.57, "magnetic_order": "none"}, "notes_on_the_results": {"notes": ["The valence bands are as high at the zone-boundary point k = (0.5, −0.5, 0), to within 0.01 eV.", "The conduction bands are as low at the zone-boundary point k = (0.5, 0, 0.5), to within 0.01 eV.", "Spin–orbit coupling doesn't change the gap in r²SCAN on this structure, and so is taken not to change HSE06's.", "The remaining notes are on the crystal's structure and ground state.", "Its volume ends 7% smaller than in the measured structure from which it began. The calculation leaves out thermal and zero-point expansion."]}, "run_times": {"this_property": ["HSE06 single point with band energies (72 atoms, 16 k-points, bands at 4 k-points): 48 s on 32 vCPUs (Intel Xeon).", "r²SCAN single point, 2 runs (72 atoms): 10 s (16 k-points) and 30 s (72 k-points) on 16 vCPUs (Intel Xeon).", "r²SCAN single point with band energies, 2 runs (72 atoms, 16 k-points): 24 s (bands at 62 k-points) and 53 s (bands at 80 k-points) on 16 vCPUs (Intel Xeon).", "r²SCAN+SOC single point with band energies (72 atoms, 16 k-points, with a search for the band edges over many further k-points): 73 s on 16 vCPUs (Intel Xeon).", "Together these used 76 vCPU-minutes.", "Of these, the runs added for a study of the band edges with spin–orbit coupling (methods run: r²SCAN, r²SCAN+SOC) used 51 vCPU-minutes.", "A calculation may also rest on runs that weren't added for it."]}}